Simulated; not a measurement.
{"formula": "HgSnBi2", "space_group": "Pmmn", "property": "band gap", "method": {"name": "HSE06, without phonons or spin–orbit coupling, but for the values that name the coupling", "program": "dft", "known_error": "In our tests HSE06 closed several narrow gaps, of up to 0.3 eV, and an optical one of 0.75 eV. A zero can also be false where the real crystal has a lower symmetry."}, "values": {"band_gap_eV": 0.0, "band_gap_with_spin_orbit_eV": 0.0}, "structure": {"origin_choice": 2, "cell": {"a": 3.323, "b": 6.172, "c": 11.335}, "sites": [["Hg", "2a", 0.25, 0.25, 0.1205], ["Sn", "2a", 0.25, 0.25, 0.6211], ["Bi", "2b", 0.25, 0.75, 0.1289], ["Bi", "2b", 0.25, 0.75, 0.6263]], "relaxed_in": "r²SCAN+rVV10", "starting_structure": "a calculated one from the Alexandria database"}, "ground_state": {"method": "r²SCAN+rVV10", "program": "dft", "energy_above_hull_meV_per_atom": 95, "band_gap_eV": 0.0, "band_gap_with_spin_orbit_eV": 0.0, "magnetic_order": "none"}, "notes_on_the_results": {"notes": ["When HSE06 is made self-consistent with spin–orbit coupling, there is still no gap."]}, "run_times": {"this_property": ["HSE06 single point with band energies (8 atoms, 64 k-points, bands at 10 k-points): 1.7 min on 16 vCPUs (AMD EPYC).", "r²SCAN+SOC single point with band energies (8 atoms, 112 k-points, with a search for the band edges over many further k-points): 16 s on 16 vCPUs (AMD EPYC).", "HSE06+SOC single point with band energies (8 atoms, 64 k-points, bands at 5 k-points): 2.1 min on 32 vCPUs (AMD EPYC).", "r²SCAN single point, 2 runs (8 atoms): 8 s (48 k-points) and 27 s (396 k-points) on 4 vCPUs (AMD EPYC).", "r²SCAN single point with band energies (8 atoms, 210 k-points, bands at 195 k-points): 13 s on 16 vCPUs (AMD EPYC).", "Together these used 1.8 vCPU-hours."]}}